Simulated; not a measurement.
{"formula": "LaCoTeO6", "space_group": "P312", "property": "dielectric response", "method": {"name": "r²SCAN+U (U = 2.3 eV on Co) perturbation theory, at 0 K", "program": "dft", "known_error": "In our tests against measurements, in r²SCAN without a U, electronic permittivities under 5, in transition metals' compounds, were typically 10% off (4 crystals), and static ones under 20 were 4% off (85, mostly measured at room temperature)."}, "notes": ["The indices and the reflectance, at normal incidence, hold well below the gap and above the vibrations, and the polarisability is by Clausius and Mossotti's relation. A single permittivity is a mean over directions, and the single index and the reflectance follow from the mean electronic permittivity. The principal indices are listed lowest first, and the birefringence is their spread.", "Tensors have x along a and y in the plane of a and b, and a Born tensor is that of the atom at its site's listed position, with a row for each direction of the field.", "The listed frequencies are harmonic, at Γ and transverse, with each degenerate set given once. Stability away from Γ wasn't calculated.", "The static permittivity is for a cell that keeps its shape, so it leaves out any part from a piezoelectric strain.", "The values leave out spin–orbit coupling.", "The remaining notes are on the crystal's structure and ground state.", "In a compound of low-spin Fe, Co or Ni without moments, the gap in r²SCAN+U can be too wide as well as too narrow."], "caution": "Some of these results are doubtful; see the notes after them.", "values": {"static_permittivity": 13.5, "electronic_permittivity": 4.28, "ionic_permittivity": 9.17, "refractive_index": 2.07, "principal_refractive_indices": [1.967, 2.119, 2.119], "birefringence": 0.153, "reflectance_below_the_gap": 0.121, "electronic_polarisability_Å3_per_formula_unit": 14.5, "static_permittivity_tensor": [[13.9, 0, 0], [0, 13.9, 0], [0, 0, 12.6]], "electronic_permittivity_tensor": [[4.49, 0, 0], [0, 4.49, 0], [0, 0, 3.87]], "born_charges_e": [{"site": "La", "mean": 4.62, "tensor": [[4.12, 0, 0], [0, 4.12, 0], [0, 0, 5.61]]}, {"site": "Co", "mean": 2.17, "tensor": [[2.51, 0, 0], [0, 2.51, 0], [0, 0, 1.48]]}, {"site": "Te", "mean": 5.03, "tensor": [[5.7, 0, 0], [0, 5.7, 0], [0, 0, 3.67]]}, {"site": "O", "mean": -1.97, "tensor": [[-2.09, -0.18, -0.26], [-0.27, -2.02, 0.75], [-0.41, 0.72, -1.79]]}], "infrared_active_frequencies_cm-1": [119, 140, 239, 243, 285, 329, 376, 495, 524, 559, 581, 618, 685], "permittivity_that_each_adds": [3.61, 2.02, 0.02, 0.21, 0.36, 0.5, 0.09, 1.58, 0.01, 0.14, 0.15, 0.37, 0.11], "other_optical_frequencies_cm-1": [353, 598, 721], "highest_polar_longitudinal_frequency_cm-1": 731}, "structure": {"cell": {"a": 5.055, "c": 5.265}, "sites": [["La", "1a", 0, 0, 0], ["Co", "1d", "1/3", "2/3", 0.5], ["Te", "1f", "2/3", "1/3", 0.5], ["O", "6l", 0.0017, 0.3734, 0.7042]], "relaxed_in": "r²SCAN+U (U = 2.3 eV on Co)", "starting_structure": "a calculated one from the Alexandria database"}, "ground_state": {"method": "r²SCAN+U", "program": "dft", "energy_above_hull_meV_per_atom": 0, "magnetic_order": "none"}, "notes_on_the_results": {"notes": ["The k-mesh may be coarse for the vibrations. It wasn't refined further, since a small error in their forces would change the static permittivity by under 4%.", "Of the 9.17 that the ions add to the mean permittivity, 3.61 comes from the vibration at 119 cm⁻¹ (kinetic energy 66% La, 14% O and 14% Te), 2.02 from that at 140 cm⁻¹ (52% La and 36% O) and 1.58 from that at 495 cm⁻¹ (71% O and 26% Co). The polar vibrations' mean frequency, weighted by what each adds and taken over inverse squares, is 155 cm⁻¹.", "The lowest optical vibration's kinetic energy is 66% La, 14% O and 14% Te, and the highest one's 100% O."]}, "run_times": {"this_property": ["r²SCAN+U DFPT Γ-point phonons, permittivity and Born charges with their ground state (9 atoms, 96 k-points, further k-points of its own for the field's response): 19 s on 16 vCPUs (AMD EPYC)."]}}